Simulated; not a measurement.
{"formula": "La2Rh4ZnSb3", "space_group": "P-4m2", "property": "Mössbauer parameters", "of": {"nucleus": "121Sb"}, "method": {"name": "r²SCAN", "program": "dft", "known_error": "In our tests its isomer shifts missed 16 measured ones by 0.5 mm/s on average, and its quadrupole couplings missed 83 measured ones of various elements, three of them Sb's, by 10% in the median."}, "notes": ["The parameters are for atoms at rest. Velocities are for the γ ray of 37.13 keV. The coupling is eQVzz, for the ground level's tabulated quadrupole moment Q of −543 mb (Stone, IAEA, INDC(NDS)-0833, 2021). A site's number counts its element's sites in the structure's order.", "The hyperfine field rests on the calculated magnetic order, leaves out its orbital and dipolar parts, and isn't given as a value. At Sb in Pd₂MnSb it was 15% too large (Phys. Rev. C 13, OSTI 7362589).", "The isomer shift is against InSb, from the density at the nucleus by a straight line that is fitted to the measured shifts of 16 sites. In our tests that line put InSb itself at +0.47 mm/s, and not at zero. How well it ranks similar crystals hasn't been tested.", "Spin–orbit coupling is left out, which can move the gradients at and beside Sb. In our tests it moved some heavy elements' by next to nothing, and Bi's in Bi₂Se₃ by over half.", "The gradients are those of the magnetic state, whose order, uneven filling of the orbitals or slight distortion can give a site a gradient or an asymmetry that the structure's symmetry forbids.", "The remaining notes are on the crystal's structure and ground state.", "The magnetic orders were compared without spin–orbit coupling, which is strong on Rh, and can change which is lowest."], "caution": "The crystal's structure or ground state is in some doubt; see the notes after the results.", "structure": {"cell": {"a": 4.453, "c": 10.568}, "sites": [["La", "2g", 0, 0.5, 0.2553], ["Rh", "1a", 0, 0, 0], ["Rh", "1b", 0.5, 0.5, 0], ["Rh", "2g", 0, 0.5, 0.6225], ["Zn", "1c", 0.5, 0.5, 0.5], ["Sb", "1d", 0, 0, 0.5], ["Sb", "2g", 0, 0.5, 0.866]], "relaxed_in": "r²SCAN", "starting_structure": "a calculated one from the Alexandria database"}, "values": {"sites": {"Sb1": {"isomer_shift_mm_per_s": 2.17, "quadrupole_coupling_mm_per_s": 1.99, "Vzz_1e21_V_per_m2": -4.54, "asymmetry": 0, "Vzz_axis": "along c", "contact_hyperfine_field_T": null}, "Sb2": {"isomer_shift_mm_per_s": 2.12, "quadrupole_coupling_mm_per_s": 1.89, "Vzz_1e21_V_per_m2": -4.32, "asymmetry": 0.46, "Vzz_axis": "along c (towards a neighbouring Rh)", "contact_hyperfine_field_T": null}}, "mean_isomer_shift_mm_per_s": 2.14}, "ground_state": {"method": "r²SCAN", "program": "dft", "energy_above_hull_meV_per_atom": 0, "magnetic_order": "antiferromagnetic", "kind_of_order_is_decided_in_this_method": false}, "notes_on_the_results": {"notes": ["At Sb1 the calculation gives a contact hyperfine field of zero.", "At Sb2 the calculation gives a contact hyperfine field of size 3.2 T.", "By Löwdin's projections, Sb1's valence shell holds 1.50 s and 3.65 p electrons, of which the p orbital along the axis of Vzz holds 1.19 electrons, and the two across it 1.23 each on average; Sb2's valence shell holds 1.49 s and 3.44 p electrons, of which the p orbital along the axis of Vzz holds 1.15 electrons, and the two across it 1.15 each on average. These counts move charge from anions to cations, so they compare only between sites with like neighbours, and to about 0.03 electron. In our tests an imbalance of under 0.2 electron followed the gradient poorly. In a few test crystals an s electron was worth about −19 mm/s of shift, and a p electron +1.", "The remaining notes are on the crystal's structure and ground state.", "The magnetic order is undecided, since the lowest states are too close to rank with confidence. DFT often gives a metal weak moments that the real one lacks, so this one's may not be real."]}, "run_times": {"this_property": ["r²SCAN single point with electric field gradients, 2 runs (20 atoms, spin-polarised): 76 s (256 k-points) and 1.9 min (484 k-points) on 16 vCPUs (AMD EPYC).", "r²SCAN single point (20 atoms, 256 k-points, spin-polarised): 89 s on 16 vCPUs (AMD EPYC).", "Together these used 75 vCPU-minutes."]}}